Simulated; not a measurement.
{"formula": "La2ThPuSe4", "space_group": "P2/m", "property": "band gap", "method": {"name": "HSE06, without phonons or spin–orbit coupling", "program": "dft", "known_error": "In our tests HSE06 left no gap in two magnets that are measured to have one of about 1 eV or more."}, "notes": ["The calculation keeps the crystal's symmetry, so it could miss a gap that needs orbitals or charges to order, or atoms to pair.", "The remaining notes are on the crystal's structure and ground state.", "A partly filled 5f shell has several states in r²SCAN, and a calculation can end in one that is up to 0.1 eV per atom above the lowest, with another gap and another ranking of the magnetic orders. In our tests, r²SCAN's volumes for metals with moments on plutonium ran from 6% too small to 10% too large.", "The ground state's moments on plutonium are the spins alone, without the orbital moments that spin–orbit coupling brings. The real moments on plutonium, and their order, may be quite different, and in many such metals they vanish.", "DFT can miss strong correlation in the 5f bands of plutonium, so the real states at the Fermi level may be quite different.", "r²SCAN+rVV10 can give a metal moments that are too large, or that the real one lacks, and can choose the wrong order."], "caution": "The crystal's structure or ground state is in some doubt; see the notes after the results.", "structure": {"cell": {"a": 7.31, "b": 4.231, "c": 7.365, "beta": 109.42}, "sites": [["La", "1a", 0, 0, 0], ["La", "1e", 0.5, 0.5, 0], ["Th", "1f", 0, 0.5, 0.5], ["Pu", "1g", 0.5, 0, 0.5], ["Se", "2m", 0.2498, 0, 0.7425], ["Se", "2n", 0.2549, 0.5, 0.2595]], "relaxed_in": "r²SCAN+rVV10", "starting_structure": "a calculated one from the Alexandria database"}, "values": {"band_gap_eV": 0.0}, "ground_state": {"method": "r²SCAN+rVV10", "program": "dft", "energy_above_hull_meV_per_atom": 7, "band_gap_eV": 0.0, "band_gap_with_spin_orbit_eV": 0.0, "magnetic_order": "antiferromagnetic", "kind_of_order_is_decided_in_this_method": false}, "notes_on_the_results": {"notes": ["The remaining notes are on the crystal's structure and ground state.", "The magnetic order is undecided, since the lowest states are too close to rank with confidence."]}, "run_times": {"this_property": ["HSE06 single point with band energies (16 atoms, 40 k-points, bands at 14 k-points, spin-polarised): 32 min on 32 vCPUs (AMD EPYC).", "PBEsol+U single point, 3 runs (16 atoms, 6 k-points, spin-polarised): 8 to 33 s each on 4 vCPUs (AMD EPYC), summing to 53 s.", "PBEsol+U search for the lowest filling of the orbitals (16 atoms, 6 k-points, spin-polarised, light settings): 40 s on 4 vCPUs (AMD EPYC).", "HSE06 single point with band energies, with its SCF unconverged, 2 runs (16 atoms, 40 k-points, bands at 14 k-points, spin-polarised): 4.9 to 8.9 min each on 32 vCPUs (AMD EPYC).", "Together these used 25 vCPU-hours."]}}